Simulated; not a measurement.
{"formula": "LaGdOs2P2O2", "space_group": "P4mm", "property": "orbital make-up of the electronic states", "method": {"name": "r²SCAN, with Löwdin's projections of the states", "program": "our DFT code", "known_error": "In our tests on 61 crystals, our DFT code and VASP agreed within 0.05 eV on a centre and 1 point on a share nine times in ten, but another choice of orbitals often changes a share by 10 to 60% of itself, and typically moves a centre by 0.1 eV, or by 0.3 for an early metal's d and 0.7 for a metal's p."}, "notes": ["Our DFT code projects the states on free atoms' orbitals, made orthogonal by Löwdin's method, and our own script averages over energy, so counts and shares are approximate.", "A shell's centre is the mean energy of the middle 80% of its filled states, over all its element's atoms, and its marks are the means around their 10% and 90% points. Its count includes its share of the bonds, so a formally empty shell has one too.", "What a shell has below the lowest energy that is counted, as in the 2s bands of N, O and F, is left out, so its count can be short.", "r²SCAN puts Gd's filled 4f states about 3 eV too high, and its empty ones too low.", "Energies are from the Fermi level, and states are counted down to −12 eV. A shell may have gaps between its marks, so its centre is a mean and needn't be a level. Weight in a distant band can pull a mark far out, and the centre too.", "Densities of states are of both spins, and are converged to about 5%, except beside narrow peaks and in dips. Those at the Fermi level are averaged over about 0.1 eV, so beside a steep edge they take in its tail.", "The rest of the states lies in shells that aren't named, such as most elements' outer s, or in no orbital, as between the atoms. Most metals' empty p shells aren't projected on, so their neighbours' counts and shares take in part of that weight.", "The d shells of La and Gd are wide enough to take in part of the neighbours' states, so their weight in the filled states and at the Fermi level can be too high.", "The f shell of La is empty in the free atom, so its count is mixed in from other states, and its weight in the filled states and at the Fermi level depends much on the projection.", "These states are calculated without spin–orbit coupling, which would split Gd 4f and Os 5d.", "The remaining notes are on the crystal's structure and ground state.", "r²SCAN can choose the wrong magnetic order in a metal."], "caution": "The crystal's structure or ground state is in some doubt; see the notes after the results.", "structure": {"cell": {"a": 4.024, "c": 8.277}, "sites": [["La", "1a", 0, 0, 0], ["Gd", "1b", 0.5, 0.5, 0.2822], ["Os", "2c", 0.5, 0, 0.6351], ["P", "1a", 0, 0, 0.4931], ["P", "1b", 0.5, 0.5, 0.7802], ["O", "2c", 0.5, 0, 0.1514]], "relaxed_in": "r²SCAN", "starting_structure": "a calculated one from the Open Quantum Materials Database"}, "values": {"filled_shells": {"La 5d": {"electrons_per_atom": 1.4, "centre_eV": -4.2, "lower_mark_eV": -6.2, "upper_mark_eV": -1.5}, "La 4f": {"electrons_per_atom": 0.2, "centre_eV": -3.22, "lower_mark_eV": -4.9, "upper_mark_eV": -0.9}, "Gd 5d": {"electrons_per_atom": 1.4, "centre_eV": -4.25, "lower_mark_eV": -6.0, "upper_mark_eV": -1.9}, "Gd 4f": {"electrons_per_atom": 7.1, "centre_eV": -4.89, "lower_mark_eV": -5.1, "upper_mark_eV": -4.2}, "Os 5d": {"electrons_per_atom": 7.2, "centre_eV": -3.03, "lower_mark_eV": -6.4, "upper_mark_eV": -0.7}, "P 3p": {"electrons_per_atom": 3.4, "centre_eV": -4.69, "lower_mark_eV": -6.7, "upper_mark_eV": -1.6}, "O 2p": {"electrons_per_atom": 4.7, "centre_eV": -4.03, "lower_mark_eV": -5.2, "upper_mark_eV": -2.9}}, "states_at_the_fermi_level_per_eV_per_atom": 0.19, "mean_states_per_eV_per_atom_in_ranges_from_the_fermi_level": {"−1.5 to 0 eV": 0.48, "−0.3 to 0 eV": 0.19, "0 to 0.3 eV": 0.19, "0 to 1.5 eV": 0.19}, "shares_at_the_fermi_level_percent": {"Os 5d": 67, "P 3p": 13, "Gd 5d": 5, "La 5d": 4, "O 2p": 2, "La 4f": 1, "Gd 4f": 1, "the rest": 7}, "states_at_the_fermi_level_per_eV_per_atom_of_its_element": {"La 5d": 0.066, "La 4f": 0.013, "Gd 5d": 0.071, "Gd 4f": 0.007, "Os 5d": 0.5, "P 3p": 0.1, "O 2p": 0.012}}, "ground_state": {"method": "r²SCAN", "program": "our DFT code", "energy_above_hull_meV_per_atom": 3, "magnetic_order": "antiferromagnetic", "kind_of_order_is_decided_in_this_method": false}, "notes_on_the_results": {"notes": ["Within 1.5 eV of the Fermi level the density of states, per eV and atom and averaged over about 0.1 eV, is highest (0.70) at −1.00 eV. It stays above half of that from −1.43 to −0.28 eV. Within 1.5 eV of the Fermi level it is lowest (0.13) at +0.50 eV.", "The remaining notes are on the crystal's structure and ground state.", "The magnetic order is undecided, since the lowest states are too close to rank with confidence.", "The ground state's bands, in r²SCAN, touch or overlap only slightly, and that functional can close a real gap."]}, "run_times": {"this_property": ["Our DFT code, r²SCAN single point with density of states (16 atoms, 180 k-points, 1,152-point k-mesh for the density of states, spin-polarised): 83 s on 16 vCPUs (AMD EPYC)."]}}